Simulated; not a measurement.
{"reaction": "Te(SiMe3)2 → Te(SiMe3) + SiMe3", "what": "Loss of SiMe3 from bis(trimethylsilyl)tellurium as a radical, in the gas", "ligands": {"SiMe3": "trimethylsilyl"}, "about": "Each species is calculated as one uncharged molecule in vacuum, in its lowest form found, whatever its form in a real solid, liquid or vapour. Molecules are chosen to fill series, and some have never been made.", "series": ["Loss of SiMe3 from M(SiMe3)2 as a radical, in the gas", "Loss of X from TeX2 as a radical, in the gas", "Loss of SiMe3 from Te(SiMe3)Z as a radical, in the gas"], "method": {"program": "The DFT code, in Gaussian basis sets, with all electrons and scalar relativity (X2C).", "structures": "Shapes, conformers and spins were searched with the learned potential OrbMol-v2. The lowest few of each spin were then relaxed in PBE0-D3(BJ), which also gave the harmonic vibrations. That used x2c-TZVPPall on C and H, and the energies' basis on other atoms.", "energies": "Single points on those structures, each with a search for lower electronic states, in x2c-TZVPPall (quadruple zeta from K on) with added diffuse functions, and with no counterpoise correction. Open shells are unrestricted, and so is a singlet where that lowers it. Each species has the spin that is lowest in ωB97M-V, which is the main method. ωB97M(2) is a double hybrid.", "CCSD(T)": "On restricted Hartree–Fock orbitals, in x2c-TZVPPall, plus MP2's change on going to x2c-QZVPPall with added diffuse functions. Hf to Hg instead have cc-pwCVTZ-PP and cc-pwCVQZ-PP, with core potentials. The valence is correlated, with any shells just under it, and the rest is frozen. It isn't extrapolated to a complete basis.", "thermal_terms": "An ideal gas at 1 bar, of rigid rotors with PBE0-D3(BJ)'s unscaled harmonic vibrations. The entropy of modes under about 100 cm⁻¹ is damped by Grimme's formula. Only one conformer counts, so entropies and free energies of floppy molecules are rough. All the methods share these terms, and the spin–orbit shift.", "charges_and_bond_orders": "Intrinsic charges and spin populations come from the DFT code's own form of intrinsic atomic orbitals, and bond orders are Wiberg–Mayer indices in similar orbitals.", "spin_orbit_coupling": "Its shift is that of self-consistent two-component PBE0, in a triple-zeta basis with spin–orbit core potentials on heavy atoms. A light degenerate radical has its first-order lowering instead, and a free F, Cl or Br atom has its hydride's shift plus that lowering (an atom's from the DFT code's built-in PBE atom)."}, "check_against_measurements": "On 36 measured main-group bond enthalpies (nearly all to H, halogens or alkyls, and none of them to Ga or In), ωB97M-V is off by a mean of 10 kJ/mol (3.1%), and passes the marks that were set beforehand. Its changes between like molecules are 18% off, and 40 of the 40 clear ones have the right sign. The other methods' mean errors are PBE0-D3(BJ) 4.7% on 39, r²SCAN-D4 5.4% on 39, ωB97M(2) 3.3%, CCSD(T) 3.3% on 38. Cases that the two ωB97M functionals were probably fitted to don't count for those.", "check_of_the_search": "Of 139 random reactions that were searched again, with 2.5 times the effort and other random starts, 0 of 263 species and 2 of 32 saddles came out over 4 kJ/mol lower. The largest fall in a barrier was 41 kJ/mol (13%). The reaction enthalpies moved by a mean of 0.1 kJ/mol (0.04%). That leaves out 1 whose repeat hadn't ended.", "doubts": ["Some of these results are doubtful; see the notes after them."], "products_less_reactants": {"enthalpy_at_298_K_kJ_per_mol": {"ωB97M-V": 289.1, "PBE0-D3(BJ)": 283.9, "r²SCAN-D4": 271.1, "ωB97M(2)": 295.4, "CCSD(T)": 291.4}, "agreement": "The 5 values agree on its sign. They span 24 kJ/mol, or 8% of ωB97M-V's.", "its_parts_kJ_per_mol": {"ωB97M-V electronic energy": 319.2, "spin–orbit shift": -22.1, "PBE0-D3(BJ) zero-point energy": -8.1, "heating to 298 K": 0.1}, "PBE0-D3(BJ)_entropy_at_298_K_J_per_mol_K": 184, "ωB97M-V_Gibbs_energy_at_1_bar_kJ_per_mol": {"298 K": 234, "500 K": 195, "700 K": 157}, "D3(BJ)_dispersion's_part_of_PBE0's_value_kJ_per_mol": 22.9}, "the_broken_bond_in_PBE0-D3(BJ)": {"ligand": "SiMe3", "distances_Å": {"Te–Si": 2.511}, "bond_order": 0.95, "relaxed_force_constant_N_per_m": 154, "ligand's_intrinsic_charge_e": 0.15, "ligand's_Bader_charge_e": 0.5, "electronic_energy_to_part_the_unrelaxed_fragments_kJ_per_mol": 313, "their_relaxation_afterwards_kJ_per_mol": {"the rest": 0, "the ligand": 0}}, "ceilings_on_the_rate": {"method": "A rough ceiling, as no path was searched: the equilibrium constant, times the rate at which the two products would rejoin if every collision of hard spheres 5 Å across did so, and at most kT/h. A barrier to rejoining, a change of spin or the need to line up makes the real rate lower, perhaps by powers of ten. It's the forward rate alone, in the high-pressure limit, so a small molecule at a reactor's pressure can be far slower, and a surface far faster. The rates aren't checked against measurements, and an error of 10 kJ/mol changes one 8-fold at 300 °C. The methods share their entropies, whose error can be tenfold too, and isn't in the spread.", "200 °C": {"log10_of_the_rate_per_s": {"ωB97M-V": -12.4, "PBE0-D3(BJ)": -11.8, "r²SCAN-D4": -10.4, "ωB97M(2)": -13.1, "CCSD(T)": -12.7}, "spread_across_methods_in_powers_of_ten": 2.7, "in_ωB97M-V": {"set_by": "the products' parting", "ΔH_kJ_per_mol": 287, "log10_of_the_prefactor_of_exp(−ΔH/RT)_per_s": 19.3}}, "300 °C": {"log10_of_the_rate_per_s": {"ωB97M-V": -6.8, "PBE0-D3(BJ)": -6.4, "r²SCAN-D4": -5.2, "ωB97M(2)": -7.4, "CCSD(T)": -7.1}, "spread_across_methods_in_powers_of_ten": 2.2, "in_ωB97M-V": {"set_by": "the products' parting", "ΔH_kJ_per_mol": 285, "log10_of_the_prefactor_of_exp(−ΔH/RT)_per_s": 19.2}}, "400 °C": {"log10_of_the_rate_per_s": {"ωB97M-V": -2.9, "PBE0-D3(BJ)": -2.5, "r²SCAN-D4": -1.5, "ωB97M(2)": -3.4, "CCSD(T)": -3.1}, "spread_across_methods_in_powers_of_ten": 1.9, "in_ωB97M-V": {"set_by": "the products' parting", "ΔH_kJ_per_mol": 284, "log10_of_the_prefactor_of_exp(−ΔH/RT)_per_s": 19.1}}}, "species": [{"species": "Te(SiMe3)2", "name": "bis(trimethylsilyl)tellurium", "formula": "C6H18Si2Te", "spin": "singlet", "starts_relaxed": {"by the learned potential": 32, "by DFT, until clearly higher": 1}, "in_PBE0-D3(BJ)": {"bonds_to_the_centre": [{"ligand": "SiMe3", "count": 2, "distances_Å": {"Te–Si": 2.511}, "bond_order": 0.95, "relaxed_force_constant_N_per_m": 154, "ligand's_intrinsic_charge_e": 0.15}], "angles_degrees": {"Si–Te–Si": [99]}, "centre's_charge_e": {"intrinsic": -0.29, "Bader": -1.01}, "dipole_moment_D": 1.97, "highest_filled_level_eV": -5.91, "orbital_gap_eV": 5.57, "zero_point_energy_kJ_per_mol": 587.3, "entropy_at_298_K_J_per_mol_K": 545, "strongest_harmonic_infrared_bands_[cm⁻¹,km/mol]": [[327, 62], [841, 322], [860, 217], [874, 148], [1269, 134]], "atoms_Å": "Te 0.000 0.000 0.000; C -1.888 -3.084 0.132; Si -1.114 -1.944 -1.134; C -2.408 -1.374 -2.361; C 0.265 -2.836 -2.031; H -1.135 -3.439 0.838; H -2.333 -3.952 -0.363; H -2.668 -2.579 0.702; H -1.980 -0.682 -3.087; H -2.806 -2.237 -2.901; H -3.244 -0.876 -1.867; H -0.127 -3.729 -2.526; H 1.048 -3.149 -1.338; H 0.719 -2.195 -2.789; C -2.631 2.255 -1.040; Si -2.047 1.365 0.500; C -3.427 0.303 1.189; C -1.500 2.612 1.784; H -3.496 2.882 -0.808; H -2.918 1.552 -1.823; H -1.839 2.893 -1.436; H -4.267 0.939 1.482; H -3.092 -0.249 2.069; H -3.793 -0.415 0.454; H -1.172 2.115 2.698; H -0.673 3.221 1.413; H -2.328 3.281 2.034"}}, {"species": "Te(SiMe3)", "name": "(trimethylsilyl)tellurium", "formula": "C3H9SiTe", "spin": "doublet", "⟨S²⟩_in_ωB97M-V": 0.753, "starts_relaxed": {"by the learned potential": 16, "by DFT, until clearly higher": 1}, "in_PBE0-D3(BJ)": {"bonds_to_the_centre": [{"ligand": "SiMe3", "count": 1, "distances_Å": {"Te–Si": 2.513}, "bond_order": 0.96, "relaxed_force_constant_N_per_m": 150, "ligand's_intrinsic_charge_e": 0.17}], "centre's_charge_e": {"intrinsic": -0.17, "Bader": -0.53}, "centre's_intrinsic_spin_population": 1.0, "dipole_moment_D": 2.06, "highest_filled_level_eV": -6.0, "orbital_gap_eV": 2.14, "zero_point_energy_kJ_per_mol": 291.8, "entropy_at_298_K_J_per_mol_K": 392, "strongest_harmonic_infrared_bands_[cm⁻¹,km/mol]": [[326, 20], [624, 21], [861, 334], [1268, 66], [3043, 19]], "atoms_Å": "Te 0.000 0.000 0.000; C 2.389 -2.025 -1.593; Si 1.051 -2.262 -0.303; C 1.788 -2.840 1.316; C -0.234 -3.484 -0.897; H 2.889 -2.981 -1.773; H 1.972 -1.677 -2.539; H 3.139 -1.306 -1.261; H 2.545 -2.139 1.671; H 2.256 -3.821 1.188; H 1.022 -2.930 2.088; H 0.220 -4.468 -1.041; H -1.043 -3.587 -0.173; H -0.668 -3.161 -1.845"}}, {"species": "SiMe3", "name": "trimethylsilyl radical", "formula": "C3H9Si", "smiles": "C[Si](C)C", "spin": "doublet", "⟨S²⟩_in_ωB97M-V": 0.751}], "notes_on_the_results": {"doubts": ["Te(SiMe3) has a degenerate ground state, whose spin–orbit lowering (about 21 kJ/mol to first order) is treated only roughly, and may be missed in part or wholly. Every method shares that error."]}, "run_times": ["search over shapes, conformers and spins, with the learned potential OrbMol-v2, 3 runs (13 to 27 atoms): 19 to 163 s each on 4 vCPUs (AMD EPYC).", "PBE0-D3(BJ) relaxations and vibrations, in the DFT code (27 atoms): 184 s on 16 vCPUs (AMD EPYC).", "single points in four functionals, with PBE0's charges and bond orders, in the DFT code (27 atoms): 138 s on 16 vCPUs (AMD EPYC).", "PBE0-D3(BJ) relaxations and vibrations, in the DFT code (14 atoms): 287 s on 8 vCPUs (AMD EPYC).", "single points in four functionals, with PBE0's charges and bond orders, in the DFT code (14 atoms): 173 s on 8 vCPUs (AMD EPYC).", "PBE0-D3(BJ) relaxations and vibrations, in the DFT code (13 atoms): 36 s on 4 vCPUs (AMD EPYC).", "single points in four functionals, with PBE0's charges and bond orders, in the DFT code (13 atoms): 38 s on 4 vCPUs (AMD EPYC).", "PBE0 single points without and with spin–orbit coupling, in the DFT code (27 atoms): 40 s on 8 vCPUs (AMD EPYC).", "CCSD(T) in a triple-zeta basis, and MP2 in a quadruple-zeta one, in the DFT code (27 atoms): 31 s on one H200.", "PBE0 single points without and with spin–orbit coupling, in the DFT code, 2 runs (13 to 14 atoms): 22 to 113 s each on 4 vCPUs (AMD EPYC).", "CCSD(T) in a triple-zeta basis, and MP2 in a quadruple-zeta one, in the DFT code, 2 runs (13 to 14 atoms): 49 to 658 s each on 16 vCPUs (AMD EPYC).", "PBE0-D3(BJ) single points of the two unrelaxed fragments, in the DFT code (14 atoms): 18 s on 8 vCPUs (AMD EPYC)."]}